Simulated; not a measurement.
{"formula": "Ca2AgAu2Zn", "space_group": "Ibam", "property": "Bader charges", "method": {"name": "r²SCAN, with Bader's analysis of the density", "program": "our DFT code", "known_error": "In our tests on over 100 crystals, our DFT code's and VASP's mean charges of an element differed by 0.01 e in the median, and by about 0.3 e at most, in perchlorates, where our DFT code's match a calculation with all the electrons."}, "notes": ["A Bader charge is not an oxidation state: in a salt it's usually smaller, and in an alloy it also counts how the atoms share the space.", "Our own script averages the atoms' charges, and gives any maximum of the density on a bond between two like atoms of a non-metal or metalloid to those atoms.", "Electrons between the atoms, as in an electride, count as an atom's unless the density has a maximum there.", "The values leave out spin–orbit coupling."], "structure": {"cell": {"a": 6.056, "b": 14.613, "c": 6.039}, "sites": [["Ca", "8j", 0.234, 0.1694, 0], ["Ag", "4a", 0, 0, 0.25], ["Au", "8j", 0.2239, 0.3807, 0], ["Zn", "4b", 0.5, 0, 0.25]], "relaxed_in": "r²SCAN", "starting_structure": "a calculated one from the Alexandria database"}, "values": {"mean_charges_e": {"Ca": 1.42, "Ag": -0.24, "Au": -1.4, "Zn": 0.21}, "mean_basin_volumes_Å3": {"Ca": 14.6, "Ag": 20.9, "Au": 33.8, "Zn": 15.9}}, "ground_state": {"method": "r²SCAN", "program": "our DFT code", "energy_above_hull_meV_per_atom": 36, "magnetic_order": "none"}, "run_times": {"this_property": ["Our DFT code, r²SCAN single point with Bader charges (12 atoms, 320 k-points): 51 s on 16 vCPUs (AMD EPYC)."]}}